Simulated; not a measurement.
{"formula": "ScB2", "space_group": "P6/mmm", "property": "the elastic constants, and the bulk, shear and Young's moduli", "method": {"name": "small strains, starting from the crystal as relaxed in r²SCAN+D3", "program": "our DFT code", "run_in": "r²SCAN+D3", "as_run": ["Our DFT code strained the relaxed crystal, in r²SCAN+D3."], "in_general": "The cell is strained slightly along each independent direction, its atoms are relaxed, and the elastic constants are read from the stresses, in the ground state's own method and magnetic order. The moduli are Hill's means for a dense polycrystal at 0 K. They say how a perfect crystal gives at first, and nothing of when it yields or breaks. Our DFT code, VASP or ABINIT gives the forces and stresses, and our own scripts fit the constants to them. Outside our DFT code they also relax the atoms, and they correct VASP's stress for its cutoff."}, "notes": ["Our DFT code strained the relaxed crystal, in r²SCAN+D3."], "values": {"bulk_modulus_in_GPa": 201, "shear_modulus_in_GPa": 211, "Young's_modulus_in_GPa": 468}, "structure": {"cell": {"a": 3.13, "c": 3.508}, "sites": [["Sc", "1a", 0, 0, 0], ["B", "2d", "1/3", "2/3", 0.5]], "relaxed_in": "r²SCAN+D3", "starting_structure": "a measured one from the Crystallography Open Database"}, "notes_on_the_results": {"notes": ["Elastic constants in GPa (atoms relaxed under strains of about 2%, x along a and y in the plane of a and b): C₁₁ = 527, C₁₂ = 46.0, C₁₃ = 66.7, C₃₃ = 407, C₄₄ = 197.", "A polycrystal, by Hill's mean: bulk modulus 201 GPa, shear modulus 211 GPa, Young's modulus 468 GPa, Poisson's ratio 0.11."]}, "run_times": {"this_calculation": ["Our DFT code, r²SCAN+D3 relaxation in a fixed cell for the elastic constants, 4 runs (3 atoms, 12,096 k-points): from 4 s (1 step) to 44 s (3 steps) on 16 vCPUs, summing to 78 s."]}}